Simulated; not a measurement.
{"formula": "Y2CoAlO6", "space_group": "P2_1/c", "property": "electric field gradients and quadrupole couplings", "method": {"name": "r²SCAN+U (U = 2.3 eV on Co)", "program": "dft", "known_error": "In our tests on 74 crystals, none a known magnet or with a U, 83 quadrupole couplings lay typically 10% from the measured ones, but small ones can be far off, and in four salts with nearly degenerate d orbitals Fe's Mössbauer splittings were mostly 1.6 to 3 times too large."}, "notes": ["The gradients are for atoms at rest. Vzz is the tensor's principal value of largest size. A coupling is the size of eQVzz/h, for the isotope's tabulated quadrupole moment Q (Stone, IAEA, INDC(NDS)-0833, 2021). A site's number counts its element's sites in the structure's order.", "The remaining notes are on the crystal's structure and ground state.", "In a compound of low-spin Fe, Co or Ni without moments, the gap in r²SCAN+U can be too wide as well as too narrow."], "values": {"sites": {"Y": {"Vzz_1e21_V_per_m2": -6.74, "asymmetry": 0.24}, "Co": {"Vzz_1e21_V_per_m2": 0.84, "asymmetry": 0.33, "isotope": "59Co", "quadrupole_coupling_size_MHz": 8.53, "highest_NQR_line_MHz": 1.81}, "Al": {"Vzz_1e21_V_per_m2": -0.41, "asymmetry": 0.65, "Vzz_axis": "towards a neighbouring O", "isotope": "27Al", "quadrupole_coupling_size_MHz": 1.45, "highest_NQR_line_MHz": 0.407}, "O1": {"Vzz_1e21_V_per_m2": 7.01, "asymmetry": 0.3, "isotope": "17O", "quadrupole_coupling_size_MHz": 4.34, "highest_NQR_line_MHz": 1.28}, "O2": {"Vzz_1e21_V_per_m2": 6.88, "asymmetry": 0.25, "isotope": "17O", "quadrupole_coupling_size_MHz": 4.26, "highest_NQR_line_MHz": 1.26}, "O3": {"Vzz_1e21_V_per_m2": 7.02, "asymmetry": 0.14, "isotope": "17O", "quadrupole_coupling_size_MHz": 4.34, "highest_NQR_line_MHz": 1.3}}}, "structure": {"cell": {"a": 5.173, "b": 5.351, "c": 8.988, "beta": 124.89}, "sites": [["Y", "4e", 0.236, 0.059, 0.7498], ["Co", "2a", 0, 0, 0], ["Al", "2d", 0.5, 0, 0.5], ["O", "4e", 0.1582, 0.2026, 0.4543], ["O", "4e", 0.253, 0.7064, 0.4536], ["O", "4e", 0.3404, 0.0229, 0.2521]], "relaxed_in": "r²SCAN+U (U = 2.3 eV on Co)", "starting_structure": "a calculated one from the Alexandria database"}, "ground_state": {"method": "r²SCAN+U", "program": "dft", "energy_above_hull_meV_per_atom": 8, "magnetic_order": "none"}, "notes_on_the_results": {"notes": ["By Löwdin's projections, Al's p orbital along the axis of Vzz holds 0.47 electrons, and the two across it 0.46 each on average. These counts move charge from anions to cations, so they compare only between sites with like neighbours, and to about 0.03 electron. In our tests an imbalance of under 0.2 electron followed the gradient poorly."]}, "run_times": {"this_property": ["r²SCAN+U single point with electric field gradients (20 atoms, 200 k-points): 14 s on 16 vCPUs (AMD EPYC).", "r²SCAN+U single point (20 atoms, 200 k-points): 18 s on 16 vCPUs (Intel Xeon).", "Together these used 8.5 vCPU-minutes."]}}